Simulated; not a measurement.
{"material": "amorphous Ta₉₃Si₇ oxide", "nominal_atomic_percent": {"O": 71.14, "Si": 2.02, "Ta": 26.84}, "how_its_cells_were_made": "The learned potential PET-MAD-S 1.6 cooled 6 melts of about 97 atoms (starting temperature 4400 to 4500 K) at 96 to 98 K/ps, with its pressure corrected to DFT's, to 45% of their starting temperature, and then to 300 K in a few ps. VASP, in r²SCAN+rVV10 without spin, then relaxed each glass's atoms and volume at 0 K. Springs kept the hot anions from pairing. So fast a quench leaves more disorder than a real glass has, and the composition may really crystallise or unmix.", "cell": "Number 4 of 6. One cell's values scatter about the glass's.", "atoms_in_the_cell": {"O": 69, "Si": 2, "Ta": 26}, "structure": {"method": "A learned potential's quench, last relaxed in r²SCAN+rVV10 by our DFT code.", "cubic_cell_side_angstrom": 11.132, "positions_angstrom": {"O": [[5.86, 4.42, 11.05], [8.12, 4.28, 9.25], [6.31, 6.27, 9.07], [8.22, 6.87, 5.31], [2.41, 6.29, 6.49], [7.7, 1.45, 9.06], [10.27, 7.1, 0.86], [7.92, 4.18, 4.58], [7.97, 8.33, 2.13], [1.62, 11.1, 4.42], [4.0, 0.07, 9.51], [1.81, 6.5, 9.21], [2.04, 0.18, 0.35], [0.8, 4.97, 1.96], [2.02, 1.05, 7.88], [5.69, 9.26, 6.38], [3.41, 8.07, 5.01], [9.31, 4.86, 6.87], [6.36, 10.15, 9.02], [9.5, 8.8, 6.57], [5.51, 5.6, 5.05], [5.81, 9.27, 0.18], [4.68, 8.31, 8.84], [4.0, 4.88, 9.18], [3.19, 3.55, 7.12], [0.72, 4.48, 8.04], [3.39, 5.73, 3.45], [10.16, 2.67, 8.49], [5.98, 3.74, 7.27], [4.23, 2.34, 0.91], [7.49, 8.13, 7.78], [10.52, 3.79, 4.68], [2.93, 9.79, 7.21], [6.27, 8.16, 4.17], [0.38, 0.36, 9.74], [1.63, 2.49, 3.81], [5.14, 2.83, 4.95], [5.25, 0.8, 7.46], [3.3, 5.05, 0.84], [8.25, 8.3, 10.1], [5.19, 2.65, 9.46], [1.34, 7.4, 3.34], [3.8, 0.99, 3.09], [3.19, 1.25, 5.66], [0.21, 1.14, 2.03], [8.09, 10.22, 5.21], [9.95, 0.91, 4.35], [9.4, 10.16, 0.88], [10.69, 5.09, 10.58], [10.09, 6.65, 8.7], [5.98, 10.58, 2.54], [1.74, 7.26, 0.54], [9.67, 1.3, 11.08], [11.06, 6.47, 5.47], [2.37, 2.78, 10.12], [6.22, 0.85, 0.28], [9.88, 3.3, 2.13], [9.65, 5.91, 3.09], [6.08, 5.29, 2.46], [0.5, 9.46, 1.5], [6.39, 2.55, 2.74], [0.83, 9.16, 5.8], [8.17, 5.11, 0.85], [10.18, 9.15, 3.75], [9.29, 10.42, 8.67], [4.54, 7.82, 2.33], [10.99, 0.14, 6.64], [6.3, 6.97, 0.44], [11.02, 8.69, 9.71]], "Si": [[6.61, 5.47, 0.94], [2.6, 1.23, 4.1]], "Ta": [[4.65, 7.05, 4.11], [2.42, 5.17, 7.95], [4.72, 9.86, 7.82], [9.95, 4.59, 8.57], [9.52, 5.46, 5.0], [5.37, 1.23, 2.01], [0.07, 11.11, 0.64], [4.62, 2.46, 6.69], [6.02, 0.86, 9.58], [1.73, 11.02, 6.4], [9.61, 1.08, 9.29], [10.01, 10.28, 5.24], [1.5, 7.52, 5.2], [0.38, 6.98, 10.32], [6.17, 8.8, 1.96], [9.36, 8.54, 8.55], [3.88, 3.74, 10.84], [7.46, 8.52, 5.85], [10.85, 2.34, 3.52], [9.9, 8.7, 1.9], [6.38, 8.11, 9.85], [2.3, 0.92, 9.79], [9.97, 5.04, 1.42], [6.28, 4.44, 9.0], [6.23, 4.15, 4.03], [2.16, 6.16, 2.02]]}}, "density": {"method": "The volume that VASP's r²SCAN+rVV10 gave after the learned potential's quench.", "known_error": "It was 4% from the measured density (root mean square) in 45 oxide glasses and dense films.", "g_per_cm3": 7.06}, "thermal_conductivity": {"method": "Calculated by the harmonic theory of Allen and Feldman, in r²SCAN+rVV10 without spin, by our plane-wave PAW DFT code. That relaxed the cell's atoms again at its volume, to 0.003 eV/Å, and found its force constants by perturbation theory, at 500 eV and Γ. They were interpolated to 4×4×4 wavevectors, with the long-ranged forces of the Born charges. A mode's diffusivity sums its couplings to the others by the heat flux, and we gave that sum's delta function a Gaussian's standard deviation of 1.2 meV, which is four spacings of the lower half of the modes. The modes have Bose–Einstein statistics, and the structure is frozen at every temperature. Anharmonicity, the long free paths of sound waves, any electrons' heat and a film's interfaces are left out.", "known_error": "It usually reads low, and it failed its check on films. For about 55 bulk oxide glasses at room temperature, it gave a median 0.8 of the measured value, and 0.65 to 1.1 for eight in ten. About a quarter of those were measured as diffusivities, which we multiplied by our own heat capacities. For 19 oxide and nitride films the median was 0.8 too, but that range was 0.5 to 1.6, and it predicted the changes between one laboratory's films no better than assuming none. In–Zn and In–Ga–Zn oxides read 0.45 to 0.75, and no oxide of Hf or Zr could be checked. Other temperatures are nearly unchecked, and the cold values can be much lower still, as Si₃N₄'s was at 100 K.", "at_300_k_w_per_m_k": 0.62, "along_x_y_and_z_at_300_k_w_per_m_k": [0.62, 0.603, 0.637], "by_temperature_w_per_m_k": {"100 K": 0.33, "150 K": 0.438, "200 K": 0.516, "250 K": 0.575, "300 K": 0.62, "400 K": 0.68, "500 K": 0.717, "600 K": 0.74}}, "dielectric_response": {"method": "Perturbation theory in r²SCAN+rVV10 by our DFT code, on a shifted 2×2×2 mesh, with the ions' part from the harmonic modes at Γ. One soft mode can dominate that part in a cell.", "known_error": "These weren't themselves checked against measurements. In 356 oxide cells both constants were a median 2% above those of a method in VASP, whose static constant erred by about 25% against measured oxides. That one was 1.6 to 1.8 times too high for five of nine films with much La or Zr, and only 0.4 to 0.6 of the four highest measured constants, those of Nb₂O₅, SrTa₂O₆, LaLuO₃ and a bismuth borate.", "electronic_dielectric_constant": 4.09, "static_dielectric_constant": 18.2, "mean_born_charges_e": {"O": -2.45, "Si": 3.89, "Ta": 6.21}}, "run_times": ["r²SCAN+rVV10 relaxation, perturbation theory with a field and Allen–Feldman sums in our DFT code (97 atoms): 629 s on 16 vCPUs (AMD EPYC)."]}